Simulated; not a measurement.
{"material": "amorphous In₅₇Al₃₀Zr₁₃ oxide", "nominal_atomic_percent": {"Al": 11.7, "In": 22.22, "O": 61.01, "Zr": 5.07}, "how_its_cells_were_made": "The learned potential PET-MAD-S 1.6 cooled 6 melts of about 100 atoms (starting temperature 3400 to 3600 K) at 75 to 80 K/ps, with its pressure corrected to DFT's, to 45% of their starting temperature, and then to 300 K in a few ps. VASP, in r²SCAN+rVV10 without spin, then relaxed each glass's atoms and volume at 0 K. Springs kept the hot anions from pairing. So fast a quench leaves more disorder than a real glass has, and the composition may really crystallise or unmix.", "cell": "Number 6 of 6. One cell's values scatter about the glass's.", "atoms_in_the_cell": {"Al": 12, "In": 22, "O": 61, "Zr": 5}, "structure": {"method": "A learned potential's quench, last relaxed in r²SCAN+rVV10 by our DFT code.", "cubic_cell_side_angstrom": 10.674, "positions_angstrom": {"Al": [[8.45, 3.76, 5.26], [1.33, 0.16, 8.97], [6.67, 9.19, 1.56], [3.96, 10.03, 10.6], [8.99, 10.64, 6.7], [9.4, 9.69, 0.04], [7.99, 2.37, 8.34], [6.28, 6.37, 4.68], [5.62, 2.49, 0.29], [1.72, 5.9, 2.51], [2.78, 4.89, 7.72], [10.34, 3.94, 2.47]], "In": [[6.36, 10.34, 8.77], [8.75, 0.73, 2.99], [9.93, 2.25, 10.66], [0.93, 1.04, 4.16], [5.88, 4.51, 6.97], [4.89, 6.05, 1.97], [10.49, 5.34, 9.36], [8.24, 7.09, 6.84], [6.2, 1.59, 5.67], [4.49, 0.78, 2.68], [3.96, 1.99, 8.8], [7.01, 7.37, 10.04], [0.66, 2.54, 7.17], [0.21, 8.66, 4.88], [7.54, 4.57, 10.14], [4.94, 7.63, 7.63], [3.3, 7.42, 4.77], [6.14, 9.32, 4.69], [2.37, 2.21, 1.04], [1.25, 9.29, 1.93], [0.58, 8.12, 7.97], [9.2, 6.93, 2.19]], "O": [[6.07, 4.26, 0.91], [8.8, 6.23, 10.37], [4.58, 9.02, 9.24], [5.08, 0.77, 7.35], [2.68, 8.83, 0.48], [2.27, 2.06, 5.34], [0.2, 1.54, 9.0], [4.78, 0.33, 4.64], [7.51, 10.61, 5.72], [7.48, 5.26, 5.7], [3.38, 6.44, 8.31], [1.33, 4.19, 8.44], [6.69, 2.7, 9.5], [2.81, 5.85, 1.09], [9.92, 6.88, 4.32], [1.47, 7.3, 5.98], [2.24, 0.45, 2.36], [1.1, 6.93, 9.62], [5.19, 0.76, 10.18], [5.11, 6.88, 0.09], [1.72, 7.63, 3.18], [7.63, 2.39, 4.23], [7.56, 9.41, 10.59], [10.26, 2.2, 3.1], [10.28, 1.0, 6.1], [3.36, 5.59, 3.54], [0.71, 3.33, 0.97], [1.07, 4.53, 3.67], [6.18, 1.9, 1.9], [8.21, 0.63, 8.22], [2.04, 9.59, 7.82], [9.27, 0.56, 0.89], [6.22, 5.22, 3.35], [3.94, 2.98, 10.64], [10.07, 6.32, 7.42], [7.21, 10.05, 2.96], [4.98, 9.78, 1.44], [9.66, 8.96, 6.67], [0.05, 5.66, 1.75], [2.57, 0.54, 10.24], [6.93, 8.36, 8.06], [5.0, 6.23, 5.98], [10.37, 10.09, 3.48], [5.04, 3.32, 5.3], [1.96, 9.92, 4.95], [5.14, 7.63, 3.66], [2.34, 1.31, 7.73], [7.32, 7.73, 5.13], [9.15, 3.55, 9.06], [8.72, 3.58, 1.2], [7.23, 7.49, 1.68], [8.92, 4.47, 3.58], [10.07, 8.59, 1.24], [2.26, 4.81, 6.04], [10.06, 3.86, 6.03], [7.48, 2.95, 6.78], [6.79, 5.76, 8.47], [4.17, 3.84, 7.9], [4.31, 8.88, 6.09], [10.61, 9.66, 9.43], [3.54, 2.71, 2.78]], "Zr": [[0.36, 5.52, 5.41], [7.22, 3.64, 2.59], [3.15, 10.65, 6.33], [3.04, 7.1, 10.25], [3.26, 3.7, 4.51]]}}, "density": {"method": "The volume that VASP's r²SCAN+rVV10 gave after the learned potential's quench.", "known_error": "It was 4% from the measured density (root mean square) in 45 oxide glasses and dense films.", "g_per_cm3": 5.85}, "thermal_conductivity": {"method": "Calculated by the harmonic theory of Allen and Feldman, in r²SCAN+rVV10 without spin, by our plane-wave PAW DFT code. That relaxed the cell's atoms again at its volume, to 0.003 eV/Å, and found its force constants by perturbation theory, at 500 eV and Γ. They were interpolated to 4×4×4 wavevectors, with the long-ranged forces of the Born charges. A mode's diffusivity sums its couplings to the others by the heat flux, and we gave that sum's delta function a Gaussian's standard deviation of 1.2 meV, which is four spacings of the lower half of the modes. The modes have Bose–Einstein statistics, and the structure is frozen at every temperature. Anharmonicity, the long free paths of sound waves, any electrons' heat and a film's interfaces are left out.", "known_error": "It usually reads low, and it failed its check on films. For about 55 bulk oxide glasses at room temperature, it gave a median 0.8 of the measured value, and 0.65 to 1.1 for eight in ten. About a quarter of those were measured as diffusivities, which we multiplied by our own heat capacities. For 19 oxide and nitride films the median was 0.8 too, but that range was 0.5 to 1.6, and it predicted the changes between one laboratory's films no better than assuming none. In–Zn and In–Ga–Zn oxides read 0.45 to 0.75, and no oxide of Hf or Zr could be checked. Other temperatures are nearly unchecked, and the cold values can be much lower still, as Si₃N₄'s was at 100 K.", "at_300_k_w_per_m_k": 0.832, "along_x_y_and_z_at_300_k_w_per_m_k": [0.818, 0.862, 0.816], "by_temperature_w_per_m_k": {"100 K": 0.415, "150 K": 0.573, "200 K": 0.689, "250 K": 0.772, "300 K": 0.832, "400 K": 0.906, "500 K": 0.947, "600 K": 0.972}}, "dielectric_response": {"method": "Perturbation theory in r²SCAN+rVV10 by our DFT code, on a shifted 2×2×2 mesh, with the ions' part from the harmonic modes at Γ. One soft mode can dominate that part in a cell.", "known_error": "These weren't themselves checked against measurements. In 356 oxide cells both constants were a median 2% above those of a method in VASP, whose static constant erred by about 25% against measured oxides. That one was 1.6 to 1.8 times too high for five of nine films with much La or Zr, and only 0.4 to 0.6 of the four highest measured constants, those of Nb₂O₅, SrTa₂O₆, LaLuO₃ and a bismuth borate.", "electronic_dielectric_constant": 4.02, "static_dielectric_constant": 19.4, "mean_born_charges_e": {"Al": 2.87, "In": 3.29, "O": -2.15, "Zr": 4.9}}, "run_times": ["r²SCAN+rVV10 relaxation, perturbation theory with a field and Allen–Feldman sums in our DFT code (100 atoms): 542 s on 16 vCPUs (AMD EPYC)."]}